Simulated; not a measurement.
{"formula": "Mg2SiS4", "space_group": "Pnma", "property": "refractive index and optical absorption", "method": {"name": "r²SCAN by independent particles, moved to HSE06's gap, without excitons, local fields, phonons or spin–orbit coupling", "program": "dft", "known_error": "In our tests on 54 crystals with direct gaps over 1.2 eV, it missed the refractive index measured below the gap by 3% on average, while Abbe numbers were about a quarter too high, and absorption near the edge was often only half the measured."}, "notes": ["The remaining notes are on the crystal's structure and ground state.", "The gap in r²SCAN is typically 20 to 30% too narrow, by our tests."], "structure": {"cell": {"a": 12.721, "b": 7.435, "c": 5.927}, "sites": [["Mg", "4a", 0, 0, 0], ["Mg", "4c", 0.2312, 0.25, 0.4926], ["Si", "4c", 0.4105, 0.25, 0.906], ["S", "4c", 0.065, 0.25, 0.7388], ["S", "4c", 0.4077, 0.25, 0.2612], ["S", "8d", 0.1662, 0.5243, 0.2533]], "relaxed_in": "r²SCAN", "starting_structure": "a calculated one from the Materials Project"}, "values": {"refractive_index_at_long_wavelengths": 2.18, "electronic_permittivity": 4.74, "refractive_index_at_589_nm": 2.25, "refractive_index_at_589_nm_by_polarisation": {"along a": 2.22, "along b": 2.22, "along c": 2.29}, "birefringence_at_long_wavelengths": 0.063, "birefringence_at_589_nm": 0.07, "abbe_number": 25, "onset_of_direct_absorption_at_1_per_μm_eV": 4.81, "onset_above_band_gap_eV": 0.78, "onset_of_direct_absorption_at_10_per_μm_eV": 5.24, "direct_absorption_at_589_nm_per_μm": 0, "efficiency_of_an_ideal_solar_cell_0.5_μm_thick_by_direct_absorption_percent": 0.0}, "ground_state": {"method": "r²SCAN", "program": "dft", "energy_above_hull_meV_per_atom": 0, "magnetic_order": "none"}, "notes_on_the_results": {"notes": ["Every transition is moved up by 0.57 eV, which makes the least direct gap 4.03 eV, as in HSE06. That is also its band gap.", "The transition across r²SCAN's least direct gap, at Γ, is forbidden or nearly so: its Kane energy 2|p|²/m is under 0.01 eV. The first transition at that point whose mean Kane energy is 1 eV or more lies 0.88 eV higher.", "Direct absorption that is under 1 per μm, but can still matter in a thick piece, begins at the least direct gap of 4.03 eV.", "Some polarisation reaches 1 per μm at 4.75 eV, and at 4.93 eV all of them do, a spread of 0.17 eV. By axis, it is first reached at 4.93 eV along a, 4.75 eV along b and 4.88 eV along c.", "Up to 11 eV, the mean ε₂, smoothed, has peaks of 9.6 at 6.8 eV and 10 at 8.7 eV.", "The onsets share the error of HSE06's gap. In our tests on crystals other than halides to which it gave 4 to 6 eV, HSE06 missed 14 measured band gaps by 0.4 eV on average, nearly always too narrow, and 28 edges of absorption by as much, either way."]}, "run_times": {"this_property": ["HSE06 single point (28 atoms, 18 k-points): 38 s on 32 vCPUs (AMD EPYC).", "r²SCAN single point with independent-particle optics, 2 runs (28 atoms, 36 k-points): 26 s (1 k-point for the optics, 51 empty bands) and 13 min (108 empty bands) on 4 vCPUs (AMD EPYC).", "Together these used 76 vCPU-minutes."]}}